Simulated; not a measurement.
{"formula": "Y6IrSe3S2", "space_group": "C2/m", "property": "relaxed structure and formation energy", "method": {"name": "r²SCAN", "program": "dft", "known_error": "On compounds other than oxides and halides in our tests, it missed measured formation enthalpies by 0.06 eV per atom and volumes by 1.6% on average. Its competing phases and elements may have used any of our builds. Put on one zero, their energies agreed within 0.13 meV per atom in nine of ten, but about one magnetic run in fifty ended in another state."}, "notes": ["A learned potential took the relaxation's first steps, and DFT finished it. No distortion of lower symmetry was looked for, except any that an order of spins or orbitals brings, so the crystal may be unstable against one.", "The values with spin–orbit coupling rest on a further run, with no atom moved. All the others leave it out.", "The hull is built from a list of measured and predicted phases of these elements, in the same method. Most of those were relaxed by a learned potential and then loosely by DFT, which in a few left the potential's cell as it was.", "In our tests the cohesive energies of 22 transition metals missed by 0.4 eV per atom on average, and a compound carries its elements' errors in proportion.", "The states at the Fermi level are averaged over about 0.1 eV.", "A label such as Y1 counts that element's sites, in the structure's order.", "The formation energy is relative to hcp Y (ferromagnetic in r²SCAN, unlike the real metal; the moments lower that metal by about 40 meV per Y atom), fcc Ir, trigonal Se and orthorhombic S₈.", "Our list of phases has no other structure of this formula, so none was compared."], "structure": {"cell": {"a": 17.768, "b": 3.979, "c": 8.154, "beta": 103.82}, "sites": [["Y", "4i", 0.1608, 0, 0.0907], ["Y", "4i", 0.1694, 0, 0.5712], ["Y", "4i", 0.4978, 0, 0.7706], ["Ir", "2a", 0, 0, 0], ["Se", "2c", 0, 0, 0.5], ["Se", "4i", 0.3293, 0, 0.1707], ["S", "4i", 0.3303, 0, 0.6623]], "relaxed_in": "r²SCAN", "before_relaxation": {"source": "a calculated one from the Alexandria database", "space_group": "C2/m", "cell": {"a": 17.799, "b": 3.992, "c": 8.193, "beta": 103.8}, "sites": [["Y", "4i", 0.1613, 0, 0.0915], ["Y", "4i", 0.17, 0, 0.572], ["Y", "4i", 0.4975, 0, 0.7681], ["Ir", "2a", 0, 0, 0], ["Se", "2c", 0, 0, 0.5], ["Se", "4i", 0.3297, 0, 0.1702], ["S", "4i", 0.3309, 0, 0.6629]]}}, "values": {"formation_energy_eV_per_atom": -1.936, "energy_above_hull_meV_per_atom": 18, "cohesive_energy_eV_per_atom": 5.71, "band_gap_eV": 0.0, "states_at_fermi_level_per_eV_per_atom": 0.4, "unenhanced_sommerfeld_coefficient_mJ_per_K2_per_mol_of_atoms": 0.94, "density_g_per_cm3": 6.09, "volume_Å3_per_atom": 23.32, "magnetic_order": "none", "formation_energy_with_spin_orbit_eV_per_atom": -1.933, "band_gap_with_spin_orbit_eV": 0.0, "states_at_fermi_level_with_spin_orbit_per_eV_per_atom": 0.41, "dimensions_of_bonding": 3, "is_polar": false, "nearest_neighbours_Å": {"Y–Ir": 2.72, "Y–S": 2.75, "Y–Se": 2.89}, "neighbours": {"Y1": "1 Ir at 2.77 Å, 2 S at 2.81 Å and 3 Se (1 at 2.91 and 2 at 2.95 Å)", "Y2": "3 S (2 at 2.75 and 1 at 2.78 Å) and 3 Se (2 at 2.89 and 1 at 2.93 Å) [YS₃Se₃ octahedron]", "Y3": "2 Ir at 2.72 Å, 1 S at 2.89 Å and 3 Se (2 at 2.98 and 1 at 2.99 Å)", "Ir": "6 Y (4 at 2.72 and 2 at 2.77 Å) [octahedron, angles 86 to 94°]", "Se1": "6 Y (2 at 2.93 and 4 at 2.98 Å)", "Se2": "6 Y at 2.89 to 2.99 Å", "S": "6 Y at 2.75 to 2.89 Å"}, "shortest_distances_of_other_pairs_Å": {"Y–Y": 3.72, "Ir–Ir": 3.98}, "lowest_mixture_of_other_formulas": [{"formula": "Y6IrSe5", "space_group": "C2/m", "share_of_atoms": 0.6, "formation_energy_eV_per_atom": -1.891, "structure_is_from": "Alexandria"}, {"formula": "Y6IrS5", "space_group": "C2/m", "share_of_atoms": 0.4, "formation_energy_eV_per_atom": -2.048, "structure_is_from": "Alexandria"}], "energy_above_that_mixture_meV_per_atom": 18}, "notes_on_the_results": {"notes": ["Through its 3 Se and 2 S, Y1 shares edges with 8 Y, and corners with 9 Y (Y–S/Se–Y 83 to 177°). Through its 3 Se and 3 S, Y2 shares edges with 12 Y, and corners with 6 Y (Y–S/Se–Y 176 to 180°). Through its 3 Se and 1 S, Y3 shares edges with 5 Y, and corners with 10 Y (Y–S/Se–Y 83 to 180°). That count leaves out Ir.", "No lower state came from starting with parallel or opposed spins."]}, "run_times": {"relaxation_and_ground_state": ["The learned potential PET-MAD, first guess at the structure, which DFT may not use (12 atoms): 14 s on 4 vCPUs (Intel Xeon).", "r²SCAN single point, 4 runs (12 atoms): from 15 s (135 k-points, light settings) to 26 s (36 k-points, spin-polarised) on 4 vCPUs (AMD EPYC), summing to 75 s.", "r²SCAN single point, 9 runs: from 7 s (12 atoms, 135 k-points, spin-polarised, light settings) to 36 s (24 atoms, 72 k-points, spin-polarised, light settings) on 16 vCPUs (AMD EPYC), summing to 2.3 min.", "r²SCAN relaxation (12 atoms, 160 k-points, 6 steps): 15 s on 16 vCPUs (AMD EPYC).", "r²SCAN single point with band energies (12 atoms, 160 k-points, bands at 225 k-points): 13 s on 16 vCPUs (AMD EPYC).", "r²SCAN single point with density of states (12 atoms, 80 k-points, 640-point k-mesh for the density of states): 11 s on 16 vCPUs (AMD EPYC).", "r²SCAN+SOC single point with density of states (12 atoms, 80 k-points, 640-point k-mesh for the density of states): 56 s on 16 vCPUs (AMD EPYC).", "Together these used 68 vCPU-minutes."]}}